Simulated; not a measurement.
{"formula": "InCr2F6", "space_group": "C2", "property": "effective masses", "method": {"name": "r²SCAN+U without spin–orbit coupling or phonons, as the bare bands' conductivity masses, averaged over each edge's carriers at 300 K", "program": "The DFT code and BoltzTraP2 26.3.1"}, "notes": ["A carrier's mass is the harmonic mean over directions.", "The distance to the next band is the least at one k-point, among the states within 0.1 eV of the edge.", "Spin–orbit coupling on its heavy atoms can change the masses markedly.", "The moments are held in their order, which a real crystal may have lost at 300 K. Another order, even of nearly the same energy, can halve or double a heavy mass.", "Values are capped at 50 mₑ. A heavier mass is only rough, and the interpolation's noise can make it far too light.", "These masses can depend strongly on the U, and with the same U two codes differed by a quarter in one of our tests. Real carriers in such a crystal may hop as small polarons, which are left out.", "The remaining notes are on the crystal's structure and ground state.", "In our tests on five chlorides and bromides, the gap in r²SCAN with a U was up to 1.5 eV too narrow. We have tested no fluoride, whose gap may be several eV too narrow.", "r²SCAN+U can choose the wrong magnetic order, or give one to a crystal that really has none."], "caution": "Some of these results are doubtful; see the notes after them.", "structure": {"cell": {"a": 5.642, "b": 9.044, "c": 5.865, "beta": 91.29}, "sites": [["In", "2a", 0, 0, 0], ["Cr", "2b", 0, 0.3257, 0.5], ["Cr", "2b", 0, 0.662, 0.5], ["F", "4c", 0.1227, 0.49, 0.6835], ["F", "4c", 0.1374, 0.1841, 0.6997], ["F", "4c", 0.2029, 0.815, 0.6568]], "relaxed_in": "r²SCAN+U (U = 1 eV on Cr)", "starting_structure": "a calculated one from the Alexandria database"}, "values": {"electron_mass_mₑ": 5.9, "electron_masses_by_direction_mₑ": {"at 13° from [10−1]": 2.8, "along b": 9.9, "at 10° from [101]": 18}, "electron_density_of_states_mass_mₑ": 8.5, "effective_density_of_conduction_states_at_300_K_per_cm3": 6.2e+20, "distance_to_the_next_conduction_band_of_its_spin_eV": 0.07, "hole_mass_mₑ": "over 50", "hole_masses_by_direction_mₑ": {"at 3° from a": "over 50", "at 3° from the normal to the ab plane": "over 50", "along b": "over 50"}, "hole_density_of_states_mass_mₑ": 29, "effective_density_of_valence_states_at_300_K_per_cm3": 3.9e+21, "distance_to_the_next_valence_band_of_its_spin_eV": 0.91}, "ground_state": {"method": "r²SCAN+U", "program": "dft", "energy_above_hull_meV_per_atom": 87, "magnetic_order": "antiferromagnetic", "kind_of_order_is_decided_in_this_method": false}, "notes_on_the_results": {"notes": ["Holes: 86 mₑ at 3° from a, 1000 at 3° from the normal to the ab plane and 1200 along b, with a harmonic mean of 220. Their density-of-states mass, with all bands and valleys, is 28.8 mₑ. At the edge's own wavevector, the next band of its spin lies 0.94 eV lower. Among the states within 0.1 eV of the edge, that vertical distance falls to about 0.91 eV.", "The gap of these bands, 1.64 eV, is well under HSE06's, 3.17, but HSE06 can overstate the gaps of such compounds, so either may be the nearer.", "The magnetic cell is twice as large as the crystal's primitive cell. That folds the bands, so the next band can be the same one, brought from another wavevector.", "The remaining notes are on the crystal's structure and ground state.", "The magnetic order is undecided, since the lowest states are too close to rank with confidence.", "The gap depends on the order: in r²SCAN+U and on the same k-points, another state, with a net moment of 7.0 μB per formula unit, has a gap that is 0.12 eV narrower."], "on_the_method": {"known_error": "We have no test on magnets or on bands as narrow as its electrons' and holes', whose masses depend strongly on the functional and the U, and whose real carriers often hop as small polarons."}}, "run_times": {"this_property": ["r²SCAN+U single point with band energies, 6 runs (18 atoms, 144 k-points, spin-polarised): from 21 s (bands at 1 k-point) to 1.8 min (bands at 320 k-points) on 16 vCPUs (AMD EPYC), summing to 6.3 min.", "BoltzTraP2, band interpolation and Boltzmann transport (18 atoms, 6 bands, 319 irreducible k-points): 8 s on 4 vCPUs (AMD EPYC).", "Together these used 1.7 vCPU-hours."]}}